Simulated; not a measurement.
{"formula": "SrCeInBr6", "space_group": "P-31c", "property": "refractive index and optical absorption", "method": {"name": "r²SCAN+U by independent particles, moved to HSE06's gap, without excitons, local fields, phonons or spin–orbit coupling", "program": "dft", "known_error": "We have no test on magnets, and in our tests on 54 other crystals with direct gaps over 1.2 eV, it missed the refractive index measured below the gap by 3% on average."}, "notes": ["In a magnet one shift for all transitions is crude, and those within an ion's own shell, which colour many such crystals, are missing. r²SCAN+U misplaces the f levels of Ce, so the transitions from or to them are unreliable.", "Spin–orbit coupling, which is left out, splits a partly filled f shell, and may change the gap and this spectrum markedly.", "The onsets share the error of HSE06's gap. We have no test on such magnets, and in our tests on 44 magnetic insulators of 3d metals HSE06 missed the measured gap by 0.7 eV on average.", "The remaining notes are on the crystal's structure and ground state.", "In our tests on UO₂, CeO₂ and CeF₃, the gap in r²SCAN+U was about 1 to 3 eV too narrow (against the measured gaps in Chen and Kaltsoyannis, J. Phys. Chem. C 126, 11426, 2022; Lukens et al., Chemical Science, 2023; and Itoh et al., Journal of Luminescence, 2009).", "r²SCAN+U can choose the wrong magnetic order, or give one to a crystal that really has none."], "caution": "The crystal's structure or ground state is in some doubt; see the notes after the results.", "values": {"refractive_index_at_long_wavelengths": 1.75, "electronic_permittivity": 3.07, "refractive_index_at_589_nm": 1.79, "refractive_index_at_589_nm_by_polarisation": {"across c": 1.8, "along c": 1.77}, "birefringence_at_long_wavelengths": 0.021, "birefringence_at_589_nm": 0.022, "abbe_number": 31, "onset_of_direct_absorption_at_1_per_μm_eV": 4.49, "onset_above_band_gap_eV": 0.58, "onset_of_direct_absorption_at_10_per_μm_eV": 5.74, "direct_absorption_at_589_nm_per_μm": 0, "efficiency_of_an_ideal_solar_cell_0.5_μm_thick_by_direct_absorption_percent": 0.0}, "structure": {"cell": {"a": 7.782, "c": 13.687}, "sites": [["Sr", "2c", "1/3", "2/3", 0.25], ["Ce", "2d", "2/3", "1/3", 0.25], ["In", "2b", 0, 0, 0], ["Br", "12i", 0.0123, 0.3677, 0.6291]], "relaxed_in": "r²SCAN+U (U = 1 eV on Ce)", "starting_structure": "a calculated one from the Alexandria database"}, "ground_state": {"method": "r²SCAN+U", "program": "dft", "energy_above_hull_meV_per_atom": 38, "magnetic_order": "ferromagnetic", "kind_of_order_is_decided_in_this_method": false}, "notes_on_the_results": {"notes": ["Every transition is moved up by 1.83 eV, which makes the least direct gap 3.97 eV, as in HSE06. The band gap in HSE06 is 3.90 eV, and without a phonon or the flip of a spin nothing is absorbed between the two.", "The transition across r²SCAN+U's least direct gap, at M, is forbidden or nearly so: its Kane energy 2|p|²/m is under 0.01 eV. The first transition at that point whose mean Kane energy is 1 eV or more lies 1.82 eV higher.", "Direct absorption that is under 1 per μm, but can still matter in a thick piece, begins at the least direct gap of 3.97 eV.", "The polarisations' onsets lie close together: their spread, from where one reaches 1 per μm to where all do, is 0.01 eV.", "Up to 11 eV, the mean ε₂, smoothed by 0.1 eV, has peaks of 0.16 at 4.6 eV, 3.1 at 6.0 eV, 4.4 at 7.9 eV and 3.5 at 9.3 eV.", "The remaining notes are on the crystal's structure and ground state.", "The magnetic order is undecided, since the lowest states are too close to rank with confidence. The spins lie 7.8 Å or more apart and hardly couple, so they would be paramagnetic at all but the lowest temperatures."]}, "run_times": {"this_property": ["HSE06 single point with band energies (18 atoms, 12 k-points, bands at 2 k-points, spin-polarised): 6.3 min on 16 vCPUs (Intel Xeon).", "r²SCAN+U single point with independent-particle optics, 2 runs (18 atoms, 75 k-points, spin-polarised): 61 s (1 k-point for the optics, 73 empty bands) and 20 min (154 empty bands, k·p interpolation between the k-points) on 16 vCPUs (Intel Xeon).", "Together these used 7.3 vCPU-hours."]}}